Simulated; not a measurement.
{"formula": "SrIrGaAl3", "space_group": "Pmma", "property": "electric field gradients and quadrupole couplings", "method": {"name": "r²SCAN", "program": "dft", "known_error": "These runs use's own PAW data, which differ from the ground state's."}, "notes": ["The gradients are for atoms at rest. Vzz is the tensor's principal value of largest size. A coupling is the size of eQVzz/h, for the isotope's tabulated quadrupole moment Q (Stone, IAEA, INDC(NDS)-0833, 2021). A site's number counts its element's sites in the structure's order.", "Spin–orbit coupling is left out, which can move the gradients at and beside Ir. In our tests it moved some heavy elements' by next to nothing, and Bi's in Bi₂Se₃ by over half.", "At Sr, Ga, Al1 and Al2, a coarser mesh of k-points may change the gradient by up to a quarter, or by 0.04 × 10²¹ V/m² where it is small."], "caution": "Some of these results are doubtful; see the notes after them.", "structure": {"cell": {"a": 7.839, "b": 4.126, "c": 7.313}, "sites": [["Sr", "2e", 0.25, 0, 0.3897], ["Ir", "2e", 0.25, 0, 0.8167], ["Ga", "2f", 0.25, 0.5, 0.0634], ["Al", "2a", 0, 0, 0], ["Al", "4j", 0.0728, 0.5, 0.7201]], "relaxed_in": "r²SCAN", "starting_structure": "a calculated one from the Open Quantum Materials Database"}, "values": {"sites": {"Sr": {"Vzz_1e21_V_per_m2": -5.05, "asymmetry": 0.82, "isotope": "87Sr", "quadrupole_coupling_size_MHz": 37.2, "highest_NQR_line_MHz": 5.86}, "Ir": {"Vzz_1e21_V_per_m2": 8.4, "asymmetry": 0.5, "Vzz_axis": "along c", "isotope": "191Ir", "quadrupole_coupling_size_MHz": 166, "highest_NQR_line_MHz": 86.2}, "Ga": {"Vzz_1e21_V_per_m2": 1.22, "asymmetry": 0.58, "isotope": "69Ga", "quadrupole_coupling_size_MHz": 5.05, "highest_NQR_line_MHz": 2.66}, "Al1": {"Vzz_1e21_V_per_m2": -7.13, "asymmetry": 0.14, "isotope": "27Al", "quadrupole_coupling_size_MHz": 25.3, "highest_NQR_line_MHz": 7.56}, "Al2": {"Vzz_1e21_V_per_m2": 2.66, "asymmetry": 0.97, "isotope": "27Al", "quadrupole_coupling_size_MHz": 9.42, "highest_NQR_line_MHz": 2.5}}}, "ground_state": {"method": "r²SCAN", "program": "dft", "energy_above_hull_meV_per_atom": 86, "magnetic_order": "none"}, "notes_on_the_results": {"notes": ["At Ir, a coarser mesh of k-points changes the gradient by 9%.", "By Löwdin's projections in the DFT code, Ir's d orbitals hold 8.20 electrons, and dxy + dx²−y² − (dxz + dyz)/2 − dz² is −0.06, with z along the axis of Vzz. These counts move charge from anions to cations, so they compare only between sites with like neighbours, and to about 0.03 electron. A positive imbalance makes Vzz more positive, but uneven p orbitals, which aren't counted, often outweigh it.", "The gradient at Ir is less sure than the known error says.", "Where the asymmetry is near 1, Vzz's sign and axis say little."]}, "run_times": {"this_property": ["r²SCAN single point with electric field gradients (12 atoms, 792 k-points): 57 s on 4 vCPUs (Intel Xeon).", "r²SCAN single point with electric field gradients on a coarser k-mesh as a check (12 atoms, 360 k-points): 21 s on 4 vCPUs (Intel Xeon).", "r²SCAN single point (12 atoms, 360 k-points): 48 s on 4 vCPUs (Intel Xeon).", "Together these used 8.4 vCPU-minutes."]}}